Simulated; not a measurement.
{"formula": "Sr3Ca12Ag", "space_group": "P4/mmm", "property": "orbital make-up of the electronic states", "method": {"name": "r²SCAN, with Löwdin's projections of the states", "program": "our DFT code", "known_error": "In our tests on 61 crystals, our DFT code and VASP agreed within 0.05 eV on a centre and 1 point on a share nine times in ten, but another choice of orbitals often changes a share by 10 to 60% of itself, and typically moves a centre by 0.1 eV, or by 0.3 for an early metal's d and 0.7 for a metal's p."}, "notes": ["Our DFT code projects the states on free atoms' orbitals, made orthogonal by Löwdin's method, and our own script averages over energy, so counts and shares are approximate.", "A shell's centre is the mean energy of the middle 80% of its filled states, over all its element's atoms, and its marks are the means around their 10% and 90% points. Its count includes its share of the bonds, so a formally empty shell has one too.", "Energies are from the Fermi level, and states are counted down to −12 eV. A shell may have gaps between its marks, so its centre is a mean and needn't be a level. Weight in a distant band can pull a mark far out, and the centre too.", "Densities of states are of both spins, and are converged to about 5%, except beside narrow peaks and in dips. Those at the Fermi level are averaged over about 0.1 eV, so beside a steep edge they take in its tail.", "The rest of the states lies in shells that aren't named, such as most elements' outer s, or in no orbital, as between the atoms. Most metals' empty p shells aren't projected on, so their neighbours' counts and shares take in part of that weight.", "The empty d shells of Sr and Ca are projected on for the shares, and not for the counts.", "The d shells of Sr and Ca are wide enough to take in part of the neighbours' states, so their weight at the Fermi level can be too high."], "caution": "The crystal's structure or ground state is in some doubt; see the notes after the results.", "structure": {"cell": {"a": 5.644, "c": 21.439}, "sites": [["Sr", "1a", 0, 0, 0], ["Sr", "2g", 0, 0, 0.2676], ["Ca", "1c", 0.5, 0.5, 0], ["Ca", "1d", 0.5, 0.5, 0.5], ["Ca", "2h", 0.5, 0.5, 0.2725], ["Ca", "4i", 0, 0.5, 0.1347], ["Ca", "4i", 0, 0.5, 0.4032], ["Ag", "1b", 0, 0, 0.5]], "relaxed_in": "r²SCAN", "starting_structure": "a calculated one from the Alexandria database"}, "values": {"filled_shells": {"Ag 4d": {"electrons_per_atom": 9.9, "centre_eV": -4.38, "lower_mark_eV": -4.4, "upper_mark_eV": -4.3}}, "states_at_the_fermi_level_per_eV_per_atom": 1.17, "mean_states_per_eV_per_atom_in_ranges_from_the_fermi_level": {"−1.5 to 0 eV": 0.75, "−0.3 to 0 eV": 1.06, "0 to 0.3 eV": 1.08, "0 to 1.5 eV": 1.54}, "shares_at_the_fermi_level_percent": {"Ca 3d": 52, "Sr 4d": 19, "the rest": 30}, "states_at_the_fermi_level_per_eV_per_atom_of_its_element": {"Sr 4d": 1.16, "Ca 3d": 0.81, "Ag 4d": 0.029}}, "ground_state": {"method": "r²SCAN", "program": "our DFT code", "energy_above_hull_meV_per_atom": 73, "magnetic_order": "ferromagnetic"}, "notes_on_the_results": {"notes": ["Within 1.5 eV of the Fermi level the density of states, per eV and atom and averaged over about 0.1 eV, is highest (2.07) at +1.05 eV. Within 1.5 eV of the Fermi level it is lowest (0.51) at −1.35 eV.", "The remaining notes are on the crystal's structure and ground state.", "DFT often gives a metal weak moments that the real one lacks, so this one's may not be real."]}, "run_times": {"this_property": ["Our DFT code, r²SCAN single point with density of states, 4 runs (16 atoms, 432-point k-mesh for the density of states, spin-polarised): from 2.3 min (147 k-points) to 4.3 min (300 k-points) on 16 vCPUs (Intel Xeon), summing to 14 min.", "Of these, the runs added for the analysis of the shells (methods run: r²SCAN) used 1.8 vCPU-hours.", "Of these, the runs added for the analysis of the Fermi level (methods run: r²SCAN) used 1.8 vCPU-hours.", "A calculation may also rest on runs that weren't added for it."]}}